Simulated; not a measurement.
{"formula": "K2Se2O7", "space_group": "C2/c", "property": "phonon spectrum", "method": {"name": "harmonic phonons by finite displacements in r²SCAN", "program": "The DFT code for the forces and phonopy 4.13 for the interpolation, with our own scripts for the force constants and sums", "known_error": "In our tests of r²SCAN on insulators without moments, the highest optical frequency at Γ, without any longitudinal shift, was typically 1.3% from the measured one (91 crystals) and the entropy at 298 K 1.2% (62), with nine in ten within about 6 and 4%, but one soft polar mode was 30% too low."}, "notes": ["The force constants are from frozen waves at 6 distinct wavevectors, on a superlattice that is at least 14 Å across.", "The LO–TO splitting is from Born charges and ε∞ found by perturbation theory with r²SCAN.", "The optical frequencies at Γ are without the shift of the longitudinal modes.", "The sums over the modes are given whether or not the crystal survives to each temperature, and leave out anharmonicity and thermal expansion.", "An instability between the calculated wavevectors could be missed, as could a weak one to a uniform strain.", "The Debye temperature is that of a Debye spectrum with the same mean frequency, and can lie far from the usual one, which rests on the sound waves.", "The dispersion's lines are in the reciprocal axes of the conventional cell, and run from Γ up to the wave that doubles the primitive cell. A point with * is interpolated, which is least sure for the lowest branches, and can make a real mode imaginary. At ζ = 0 the longitudinal modes have their shift for that direction.", "Wavevectors q are in the reciprocal axes of the conventional cell.", "The remaining notes are on the crystal's structure and ground state.", "The gap in r²SCAN is typically 20 to 30% too narrow, by our tests."], "caution": "The crystal's structure or ground state is in some doubt; see the notes after the results.", "structure": {"cell": {"a": 12.833, "b": 7.536, "c": 7.499, "beta": 93.84}, "sites": [["K", "8f", 0.1454, 0.1469, 0.3668], ["Se", "8f", 0.1064, 0.321, 0.8717], ["O", "4e", 0, 0.5655, 0.25], ["O", "8f", 0.0557, 0.1988, 0.0216], ["O", "8f", 0.1632, 0.2001, 0.7279], ["O", "8f", 0.174, 0.4889, 0.9462]], "relaxed_in": "r²SCAN", "starting_structure": "a calculated one from the Materials Project"}, "values": {"has_imaginary_modes": false, "highest_frequency_cm-1": 992, "optical_frequencies_at_gamma_cm-1": [26, 51, 60, 65, 67, 73, 75, 80, 82, 88, 94, 104, 107, 114, 116, 119, 123, 126, 130, 136, 139, 146, 150, 154, 158, 163, 164, 221, 222, 228, 231, 238, 240, 316, 328, 336, 351, 362, 368, 368, 376, 378, 380, 389, 398, 410, 421, 538, 544, 618, 622, 880, 881, 899, 901, 927, 929, 935, 939, 957, 959, 961, 964], "highest_longitudinal_frequency_at_gamma_cm-1": 992, "frequencies_at_zone_boundary_cm-1": {"q = (1, 0, 0)": [29, 31, 34, 45, 49, 62, 62, 75, 77, 78, 79, 86, 94, 94, 99, 103, 104, 114, 122, 123, 127, 134, 140, 142, 144, 146, 153, 158, 161, 161, 217, 227, 231, 236, 238, 238, 325, 325, 334, 356, 356, 362, 377, 378, 381, 383, 397, 398, 419, 422, 541, 545, 619, 665, 881, 883, 899, 901, 928, 933, 934, 943, 954, 960, 966, 974], "q = (1/2, 1/2, 0)": [38, 40, 44, 56, 64, 69, 71, 73, 78, 83, 83, 84, 86, 89, 99, 105, 111, 112, 116, 120, 130, 130, 136, 140, 145, 151, 153, 155, 157, 173, 221, 223, 231, 233, 236, 239, 320, 327, 352, 354, 357, 362, 367, 377, 383, 387, 390, 395, 417, 418, 544, 545, 623, 634, 881, 881, 901, 901, 929, 930, 933, 938, 955, 958, 970, 988], "q = (0, 0, 1/2)": [39, 39, 43, 43, 51, 51, 67, 67, 71, 71, 86, 86, 100, 100, 106, 106, 113, 113, 118, 118, 126, 126, 141, 141, 150, 150, 155, 155, 158, 158, 225, 225, 230, 230, 238, 238, 321, 321, 349, 349, 369, 369, 376, 376, 377, 377, 400, 400, 417, 417, 541, 541, 630, 630, 881, 881, 900, 900, 930, 930, 949, 949, 957, 957, 968, 968], "q = (1, 0, 1/2)": [40, 40, 51, 51, 59, 59, 70, 70, 74, 74, 85, 85, 93, 93, 102, 102, 109, 109, 127, 127, 132, 132, 136, 136, 142, 142, 153, 153, 158, 158, 222, 222, 233, 233, 237, 237, 325, 325, 353, 353, 354, 354, 378, 378, 380, 380, 395, 395, 422, 422, 542, 542, 637, 637, 882, 882, 900, 900, 926, 926, 944, 944, 960, 960, 969, 969], "q = (1/2, 1/2, 1/2)": [42, 49, 53, 61, 66, 68, 69, 73, 75, 81, 87, 89, 93, 97, 98, 108, 109, 110, 117, 122, 122, 128, 132, 142, 144, 144, 151, 151, 163, 167, 222, 225, 229, 235, 236, 238, 321, 325, 335, 353, 356, 368, 374, 376, 383, 386, 393, 396, 412, 423, 542, 543, 620, 637, 881, 882, 900, 900, 927, 929, 938, 939, 954, 961, 970, 986]}, "dispersion_cm-1": {"(ζ, 0, 0)": {"ζ = 0": [0, 0, 0, 26, 51, 62, 65, 67, 73, 75, 80, 82, 92, 94, 104, 107, 113, 119, 123, 125, 130, 131, 138, 139, 146, 150, 154, 163, 163, 164, 221, 222, 228, 231, 239, 240, 316, 331, 351, 362, 362, 368, 376, 378, 380, 387, 395, 398, 410, 421, 538, 544, 622, 665, 881, 883, 899, 901, 927, 935, 939, 941, 957, 959, 961, 972], "ζ = 1/2*": [19, 24, 35, 46, 51, 53, 56, 71, 75, 78, 83, 83, 89, 92, 103, 103, 108, 114, 125, 128, 131, 131, 136, 140, 147, 149, 151, 159, 163, 164, 220, 224, 231, 232, 238, 240, 321, 328, 350, 353, 360, 362, 378, 378, 378, 386, 396, 397, 418, 420, 540, 545, 620, 665, 881, 883, 900, 901, 929, 931, 939, 942, 955, 959, 965, 973], "ζ = 1": [29, 31, 34, 45, 49, 62, 62, 75, 77, 78, 79, 86, 94, 94, 99, 103, 104, 114, 122, 123, 127, 134, 140, 142, 144, 146, 153, 158, 161, 161, 217, 227, 231, 236, 238, 238, 325, 325, 334, 356, 356, 362, 377, 378, 381, 383, 397, 398, 419, 422, 541, 545, 619, 665, 881, 883, 899, 901, 928, 933, 934, 943, 954, 960, 966, 974]}, "(0, ζ, 0)": {"ζ = 0": [0, 0, 0, 26, 51, 60, 66, 67, 73, 75, 80, 87, 88, 94, 104, 107, 113, 116, 120, 123, 126, 132, 136, 146, 150, 154, 158, 160, 164, 178, 221, 222, 228, 231, 238, 241, 316, 328, 336, 351, 364, 368, 368, 376, 380, 389, 389, 398, 410, 421, 544, 548, 618, 622, 880, 881, 901, 902, 927, 929, 935, 939, 957, 961, 964, 992], "ζ = 1/2*": [35, 39, 48, 60, 62, 67, 71, 75, 79, 82, 83, 84, 85, 90, 101, 103, 111, 116, 116, 122, 126, 131, 132, 140, 148, 150, 153, 154, 159, 172, 219, 224, 230, 232, 238, 240, 319, 328, 336, 353, 359, 364, 373, 379, 385, 385, 392, 396, 413, 421, 545, 546, 619, 634, 881, 882, 900, 901, 928, 931, 933, 938, 954, 959, 972, 988], "ζ = 1": [29, 31, 34, 45, 49, 62, 62, 75, 77, 78, 79, 86, 94, 94, 99, 103, 104, 114, 122, 123, 127, 134, 140, 142, 144, 146, 153, 158, 161, 161, 217, 227, 231, 236, 238, 238, 325, 325, 334, 356, 356, 362, 377, 378, 381, 383, 397, 398, 419, 422, 541, 545, 619, 665, 881, 883, 899, 901, 928, 933, 934, 943, 954, 960, 966, 974]}, "(0, 0, ζ)": {"ζ = 0": [0, 0, 0, 26, 51, 60, 65, 67, 73, 75, 80, 82, 91, 94, 104, 107, 113, 117, 119, 123, 130, 130, 139, 145, 146, 150, 154, 163, 164, 170, 221, 222, 228, 231, 238, 240, 316, 329, 351, 355, 362, 368, 376, 376, 378, 380, 398, 403, 410, 421, 538, 544, 622, 638, 881, 882, 899, 901, 927, 935, 939, 954, 957, 959, 961, 974], "ζ = 1/4*": [20, 23, 34, 42, 55, 55, 64, 65, 71, 74, 83, 84, 93, 97, 104, 107, 112, 116, 120, 122, 126, 132, 140, 142, 146, 151, 152, 160, 161, 166, 223, 224, 229, 231, 238, 240, 318, 326, 347, 356, 362, 370, 376, 377, 378, 378, 398, 403, 412, 420, 539, 543, 624, 636, 881, 882, 899, 901, 928, 932, 944, 953, 957, 958, 963, 972], "ζ = 1/2": [39, 39, 43, 43, 51, 51, 67, 67, 71, 71, 86, 86, 100, 100, 106, 106, 113, 113, 118, 118, 126, 126, 141, 141, 150, 150, 155, 155, 158, 158, 225, 225, 230, 230, 238, 238, 321, 321, 349, 349, 369, 369, 376, 376, 377, 377, 400, 400, 417, 417, 541, 541, 630, 630, 881, 881, 900, 900, 930, 930, 949, 949, 957, 957, 968, 968]}}, "density_of_states": {"bin_width_cm-1": 50, "percent_of_modes": [4, 17, 18, 6, 9, 0, 4, 14, 3, 0, 3, 0, 3, 0, 0, 0, 0, 4, 8, 6]}, "mean_frequency_cm-1": 351, "mean_frequency_by_element_cm-1": {"K": 119, "Se": 318, "O": 427}, "debye_temperature_of_the_mean_frequency_K": 674, "widest_gap_cm-1": 198, "branch_groups": [{"branches": 30, "range_cm-1": [0, 180], "kinetic_energy_percent": {"O": 40, "K": 39, "Se": 21}}, {"branches": 6, "range_cm-1": [217, 241], "kinetic_energy_percent": {"O": 84, "Se": 14}}, {"branches": 14, "range_cm-1": [316, 423], "kinetic_energy_percent": {"O": 82, "Se": 18}}, {"branches": 2, "range_cm-1": [538, 548], "kinetic_energy_percent": {"O": 80, "Se": 20}}, {"branches": 2, "range_cm-1": [617, 682], "kinetic_energy_percent": {"O": 92}}, {"branches": 2, "range_cm-1": [880, 886], "kinetic_energy_percent": {"O": 98}}, {"branches": 2, "range_cm-1": [899, 902], "kinetic_energy_percent": {"O": 95}}, {"branches": 8, "range_cm-1": [926, 992], "kinetic_energy_percent": {"O": 77, "Se": 23}}], "zero_point_energy_meV_per_atom": 65.3, "vibrational_free_energy_meV_per_atom": {"50 K": 65, "100 K": 61, "200 K": 46, "298 K": 23, "600 K": -84, "1000 K": -280}, "vibrational_entropy_J_per_K_mol_atoms": {"50 K": 3.6, "100 K": 9.5, "200 K": 19.0, "298 K": 26.1, "600 K": 40.9, "1000 K": 52.9}, "isochoric_heat_capacity_J_per_K_mol_atoms": {"50 K": 6.1, "100 K": 11.1, "200 K": 16.3, "298 K": 19.1, "600 K": 22.8, "1000 K": 24.1}, "isochoric_specific_heat_at_298_K_J_per_g_K": 0.602, "mean_on_site_force_constant_N_per_m": {"K": 36, "Se": 929, "O": 266}, "rms_displacement_along_one_axis_at_298_K_Å": {"K": 0.152, "Se": 0.122, "O": 0.165}, "rms_displacement_along_one_axis_at_0_K_Å": {"K": 0.065, "Se": 0.044, "O": 0.074}, "rms_displacement_by_axis_at_298_K_Å": {"K": {"a": 0.155, "b": 0.159, "c": 0.143}, "Se": {"a": 0.116, "b": 0.127, "c": 0.123}, "O": {"a": 0.163, "b": 0.166, "c": 0.168}}}, "ground_state": {"method": "r²SCAN", "program": "dft", "energy_above_hull_meV_per_atom": 0, "magnetic_order": "none"}, "notes_on_the_results": {"notes": ["The zone's boundary is listed only where a wave doubles the cell. The softest mode there has 38% of its kinetic energy on K, 37% on O and 25% on Se.", "The remaining notes are on the crystal's structure and ground state.", "Learned potentials relaxed some other structures of this formula and put them higher, and DFT didn't calculate them, so one may still be lower."]}, "run_times": {"this_property": ["r²SCAN single point (22 atoms, 48 k-points): 21 s on 4 vCPUs (AMD EPYC).", "r²SCAN single point, 151 runs: from 8 s (22 atoms, 48 k-points) to 28 s (44 atoms, 24 k-points) on 16 vCPUs (AMD EPYC), summing to 50 min.", "r²SCAN DFPT permittivity and Born charges with their ground state (22 atoms, 3×3×3 k-mesh, further k-points of its own for the field's response): 20 s on 16 vCPUs (AMD EPYC).", "phonopy, phonon spectrum and thermal properties from given force constants (22 atoms): 6 s on 4 vCPUs (AMD EPYC).", "phonopy, phonon density of states from given force constants (22 atoms): 3 s on 4 vCPUs (AMD EPYC).", "phonopy, phonon dispersion from given force constants (22 atoms): 2 s on 4 vCPUs (AMD EPYC).", "Together these used 14 vCPU-hours."]}}